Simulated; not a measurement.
{"subject": "Diffusion of one Ag adatom at an A step (with a square microfacet) of Ni(111)", "series": ["Adatoms at an A step (with a square microfacet) of Ni(111), in which the adatom changes", "Ag adatoms at an A step (with a square microfacet) of metals' close-packed faces, in which the substrate's metal changes"], "substrate": "The cell has Ni₈₀ and one adatom, in 10.05 × 10.36 Å at 90°, and is 24.1 Å high. It was cut from the fcc crystal (a = 3.554 Å in RPBE), with close-packed rows along x, and its lowest 40 atoms are held. The slab is the vicinal (3 2 2) face, whose straight steps have no kinks and lie only four or five rows apart. In RPBE the slab's moments of over 0.3 μB are all parallel. The clean slab was relaxed in each semilocal method, also from one random shake, which found nothing lower by over 0.02 eV. No other reconstruction was tried, whatever the real face does.", "method": {"RPBE": "Plane-wave PAW in the DFT code, with a cutoff of 420 eV (the middle of a smooth one), 3 × 3 k-points centred on Γ, Gaussian smearing of 0.15 eV extrapolated to zero, and a dipole correction. Spin is collinear, with a free moment. Each site and saddle is converged to 0.03 eV/Å on DFT's own forces, and each saddle's DFT curvature along its path is negative or nearly zero, unless a doubt says otherwise. Forces had an SCF tolerance of 1e-6 eV an atom, which is looser than the default. Each energy had the default, and the program's search for lower electronic states. In a magnetic slab that search keeps the order of the slab's moments.", "r²SCAN+rVV10": "Converged in the same way at its own lattice constant (-2.5%), with a cutoff of 510 eV. Its points began at RPBE's, and it had no search of its own for other sites or paths.", "search": "The learned potential PET-OMat-S v1.0.0, corrected to this case's 34 RPBE points, proposed the structures. From 17 unlike places it found 6 sites and traced 4 paths between sites, and 3 exchanges with one surface atom, of which DFT followed the lowest if it came within about 0.6 eV of the hops. Every energy here is DFT's, but which sites a saddle joins, and the stability of each point in other directions, rest on that corrected potential.", "left_out": "The energies have no zero-point or thermal part, and no spin–orbit coupling. The cell is neutral, and the surface has no defects but those named."}, "known_errors": ["Against 5 measured barriers along steps, r²SCAN+rVV10's median error is 35% (0.27 eV), and against 10 measured Ehrlich–Schwoebel barriers it is 0.15 eV (120% of their mean size), with 0.68 eV the worst. PBEsol's are 39% and 136%, and RPBE's 30% and 98%. Always guessing the median measured value would err by 18% and 0.05 eV (44%), so both miss our marks. It was noticed afterwards that one measured descent probably counts from a trap at the step's brink. Counted so, r²SCAN+rVV10's median error falls to 0.10 eV (85%), which still misses. Real steps have kinks, at which descent can be easier. On flat faces, mostly of metals, r²SCAN+rVV10's barriers have a median error of 26% against 87 measurements, which misses our mark of 20%.", "Against 26 measured adsorption energies of metal atoms, nearly all on metals, r²SCAN+rVV10's median error is 26% (0.53 eV; always guessing the measured median gives 15%), and it binds too strongly in 21. That misses our mark of 10%.", "A harder search from other starts, begun on another potential, was made for 7 random cases of this sort (1 slower one had not ended, and may do worse). It changed none of 27 barriers by over 0.03 eV, and 1 more had a value in only one of the searches. Rearranged structures are only met by chance, and it met one over 0.1 eV below the usual search's lowest in none of those cases.", "In 4 random cases at steps, one more layer with a finer k-mesh and more vacuum changed barriers by a mean of 0.02 eV (4% of their mean size) and at most 0.05 eV, and adsorption energies by a mean of 0.01 eV (1% or less of their mean size) and at most 0.01 eV. It changed one case's Ehrlich–Schwoebel barriers by more, from +0.09 to -0.06 eV by a hop, and from -0.07 to -0.16 by exchange. Wider terraces weren't tried. "], "meanings": "An adsorption energy is from the clean slab and the free atom, and is negative where the atom binds. The terrace's hop runs along the step, between the first and second rows behind the edge's own. A barrier for descending counts from the lowest site at the brink, or from the terrace's if the brink has none. An Ehrlich–Schwoebel barrier is the descent's saddle less that of the terrace's hop. In an exchange the adatom takes the place of an atom of the edge, and pushes it out to the step's foot. Exchange on the terrace and along the foot isn't covered, though on some (100) faces it is the terrace's easier move.", "energies_eV": {"barrier for hopping on the terrace": {"RPBE": 0.041, "r²SCAN+rVV10": 0.057}, "barrier for hopping along the step's foot": {"RPBE": 0.167, "r²SCAN+rVV10": 0.214}, "barrier for descending by a hop": {"RPBE": 0.327, "r²SCAN+rVV10": 0.455}, "Ehrlich–Schwoebel barrier, by a hop": {"RPBE": 0.271, "r²SCAN+rVV10": 0.434}, "barrier for descending by exchange": {"RPBE": 0.767, "r²SCAN+rVV10": 0.767}, "Ehrlich–Schwoebel barrier, by exchange": {"RPBE": 0.71, "r²SCAN+rVV10": 0.746}, "energy at the step's foot, from the terrace": {"RPBE": -0.446, "r²SCAN+rVV10": -0.632}, "adsorption energy at the step's foot": {"RPBE": -2.378, "r²SCAN+rVV10": -3.389}}, "rates_per_second": {"about": "At 25, 100, 250 and 400 °C, for crossing one copy of that saddle from the site that its barrier counts from, by transition-state theory with no tunnelling or recrossing. Every method takes RPBE's prefactors, which treat the adatom alone, on a held slab, as a quantum harmonic oscillator. The prefactors haven't been checked against measurements, and an error of 0.1 eV in a barrier changes a rate 49-fold at 25 °C and 5.6-fold at 400 °C.", "hopping on the terrace": {"prefactor": "1.0e12, 1.0e12, 1.0e12, 1.0e12 (from vibrations of 1.4, 1.4 and 3.7 THz at the site, and 1.8 and 3.7 THz across the saddle)", "RPBE": "2.1e11, 2.8e11, 4.1e11, 5.0e11", "r²SCAN+rVV10": "1.1e11, 1.7e11, 2.9e11, 3.8e11"}, "hopping along the step's foot": {"prefactor": "2.0e12, 2.0e12, 2.0e12, 2.0e12 (from vibrations of 1.7, 2.6 and 3.4 THz at the site, and 2.1 and 3.6 THz across the saddle)", "note": "The barrier is under 3 kT from 400 °C in RPBE. The motion is then no longer by separate hops, and the rate is only a scale.", "RPBE": "3.1e9, 1.1e10, 5.0e10, 1.1e11", "r²SCAN+rVV10": "4.9e8, 2.6e9, 1.8e10, 5.1e10"}, "descending by a hop": {"prefactor": "1.1e12, 1.1e12, 1.1e12, 1.1e12 (from vibrations of 1.4, 1.4 and 3.7 THz at the site, and 1.8 and 3.5 THz across the saddle)", "RPBE": "3.2e6, 4.2e7, 7.7e8, 3.9e9", "r²SCAN+rVV10": "2.2e4, 7.8e5, 4.5e7, 4.3e8"}, "descending by exchange": {"prefactor": "1.0e12, 1.0e12, 1.0e12, 1.0e12 (assumed to be that for hopping on the terrace, so these rates may be tenfold off or more)", "RPBE": "1.1e-1, 4.4e1, 4.1e4, 1.8e6", "r²SCAN+rVV10": "1.1e-1, 4.4e1, 4.1e4, 1.8e6"}}, "sites_and_saddles_in_RPBE": {"terrace site": {"nearest_neighbours_A": "3 Ni at 2.63", "distance_beyond_the_edge's_row_A": -3.53, "height_over_the_edge's_row_A": 2.23, "most_displaced_atom_of_the_slab": "Ni, by 0.03 Å", "adatom's_Bader_charge_e": 0.05, "adatom's_Hirshfeld_moment_muB_along_the_top_layer's": 0.0, "change_in_the_work_function_eV": -0.41, "atoms_around_the_adatom_A": "Ag 0.00 0.00 0.00; Ni 0.00 -1.86 -1.86; Ni -1.28 0.29 -2.28; Ni 1.28 0.29 -2.28; Ni 0.00 2.41 -2.68; Ni -2.51 -1.82 -1.84; Ni 2.51 -1.82 -1.84"}, "saddle on the terrace": {"energy_over_the_terrace_site_eV": 0.041, "nearest_neighbours_A": "2 Ni at 2.57, 1 Ni at 3.01, 1 Ni at 3.06", "distance_beyond_the_edge's_row_A": -3.16, "height_over_the_edge's_row_A": 2.24, "most_displaced_atom_of_the_slab": "Ni, by 0.06 Å", "adatom's_Bader_charge_e": 0.06, "adatom's_Hirshfeld_moment_muB_along_the_top_layer's": 0.0, "change_in_the_work_function_eV": -0.41, "adatom's_rough_share_of_the_motion_along_the_path": 0.99, "atoms_around_the_adatom_A": "Ag 0.00 0.00 0.00; Ni 0.67 -1.51 -1.97; Ni -0.63 0.67 -2.40; Ni -1.84 -1.44 -1.90; Ni 1.89 0.65 -2.32; Ni -0.60 -3.54 -1.56; Ni -3.13 0.66 -2.35; Ni 0.65 2.77 -2.78; Ni 3.17 -1.46 -1.94"}, "site at the brink": {"energy_over_the_terrace_site_eV": -0.016, "nearest_neighbours_A": "2 Ni at 2.62, 1 Ni at 2.63", "distance_beyond_the_edge's_row_A": -1.37, "height_over_the_edge's_row_A": 2.21, "most_displaced_atom_of_the_slab": "Ni, by 0.03 Å", "adatom's_Bader_charge_e": 0.02, "adatom's_Hirshfeld_moment_muB_along_the_top_layer's": 0.0, "change_in_the_work_function_eV": -0.4, "atoms_around_the_adatom_A": "Ag 0.00 0.00 0.00; Ni 1.28 0.30 -2.27; Ni -1.28 0.30 -2.27; Ni 0.00 -1.81 -1.91; Ni 0.00 2.40 -2.67; Ni -2.51 -1.78 -1.89; Ni 2.51 -1.78 -1.89"}, "saddle of the descent by a hop": {"energy_over_the_terrace_site_eV": 0.312, "nearest_neighbours_A": "2 Ni at 2.57", "distance_beyond_the_edge's_row_A": 1.18, "height_over_the_edge's_row_A": 1.9, "most_displaced_atom_of_the_slab": "Ni, by 0.02 Å", "adatom's_Bader_charge_e": 0.01, "adatom's_Hirshfeld_moment_muB_along_the_top_layer's": -0.02, "change_in_the_work_function_eV": -0.35, "adatom's_rough_share_of_the_motion_along_the_path": 0.98, "atoms_around_the_adatom_A": "Ag 0.00 0.00 0.00; Ni 1.28 0.78 -2.09; Ni -1.28 0.78 -2.09; Ni 0.00 2.85 -2.45; Ni 1.26 -1.15 -3.65; Ni -1.26 -1.15 -3.65"}, "saddle of the descent by exchange": {"energy_over_the_terrace_site_eV": 0.751, "nearest_neighbours_A": "1 Ni at 2.57, 1 Ni at 2.61, 1 Ni at 2.69, 1 Ni at 2.85", "distance_beyond_the_edge's_row_A": -0.44, "height_over_the_edge's_row_A": 1.63, "most_displaced_atom_of_the_slab": "Ni, by 1.47 Å, with its neighbours 1 Ni at 2.24, 1 Ni at 2.31, 1 Ni at 2.52, 1 Ag at 2.57, 1 Ni at 2.62 Å", "adatom's_Bader_charge_e": -0.07, "adatom's_Hirshfeld_moment_muB_along_the_top_layer's": -0.01, "change_in_the_work_function_eV": -0.23, "adatom's_rough_share_of_the_motion_along_the_path": 0.23, "atoms_around_the_adatom_A": "Ag 0.00 0.00 0.00; Ni -0.89 -2.01 -1.34; Ni 1.13 1.36 -1.92; Ni -1.41 1.33 -1.87; Ni 2.32 -0.74 -1.48; Ni -2.78 -0.69 -1.45; Ni 1.10 -0.56 -3.54; Ni -1.37 -0.58 -3.48; Ni -0.14 3.44 -2.29"}, "site at the step's foot": {"energy_over_the_terrace_site_eV": -0.446, "nearest_neighbours_A": "1 Ni at 2.67, 2 Ni at 2.69, 2 Ni at 2.72", "distance_beyond_the_edge's_row_A": 2.39, "height_over_the_edge's_row_A": 0.3, "most_displaced_atom_of_the_slab": "Ni, by 0.03 Å", "adatom's_Bader_charge_e": 0.01, "adatom's_Hirshfeld_moment_muB_along_the_top_layer's": -0.03, "change_in_the_work_function_eV": -0.18, "atoms_around_the_adatom_A": "Ag 0.00 0.00 0.00; Ni 0.00 -1.79 -1.98; Ni 1.28 0.35 -2.34; Ni -1.28 0.35 -2.34; Ni 1.26 2.29 -0.75; Ni -1.26 2.29 -0.75; Ni 2.51 -1.77 -1.97; Ni -2.51 -1.77 -1.97; Ni 0.00 2.49 -2.83"}, "saddle along the step's foot": {"energy_over_the_terrace_site_eV": -0.278, "nearest_neighbours_A": "1 Ni at 2.56, 1 Ni at 2.71, 1 Ni at 2.77, 1 Ni at 2.78", "distance_beyond_the_edge's_row_A": 2.72, "height_over_the_edge's_row_A": 0.28, "most_displaced_atom_of_the_slab": "Ni, by 0.09 Å", "adatom's_Bader_charge_e": 0.04, "adatom's_Hirshfeld_moment_muB_along_the_top_layer's": -0.03, "change_in_the_work_function_eV": -0.22, "adatom's_rough_share_of_the_motion_along_the_path": 0.97, "atoms_around_the_adatom_A": "Ag 0.00 0.00 0.00; Ni -0.01 0.69 -2.46; Ni -0.01 2.59 -0.81; Ni 1.25 -1.45 -2.00; Ni -1.27 -1.45 -2.00; Ni 2.51 0.67 -2.36; Ni -2.52 0.67 -2.36; Ni 2.50 2.58 -0.80; Ni -2.51 2.59 -0.80; Ni -0.01 -3.58 -1.58"}}, "clean_surface": {"work_function_eV": {"RPBE": 4.68, "r²SCAN+rVV10": 4.78}, "largest_Hirshfeld_moment_of_an_atom_muB": {"RPBE": 0.77, "r²SCAN+rVV10": 0.92}}, "free_atom": {"moment_muB": {"RPBE": 1.0, "r²SCAN+rVV10": 1.0}}, "run_times": ["r²SCAN+rVV10 relaxation of a bulk metal in the DFT code (1 atoms): 9 s on 8 vCPUs (AMD EPYC).", "r²SCAN+rVV10 relaxation of a clean slab (80 atoms): 1,512 s on 16 vCPUs (Intel Xeon 6975P-C).", "RPBE relaxation of a bulk metal in the DFT code (1 atoms): 8 s on 8 vCPUs (AMD EPYC).", "RPBE relaxation of a clean slab, 2 runs (80 atoms): 69 to 337 s each on 16 vCPUs (AMD EPYC).", "search for sites and paths on the learned potential PET-OMat-S v1.0.0 (81 atoms): 144 s on 8 vCPUs (AMD EPYC).", "RPBE single points that steer the search in the DFT code, 7 runs (81 atoms): 76 to 259 s each on 16 vCPUs (AMD EPYC, Intel Xeon).", "search for sites and paths on the learned potential PET-OMat-S v1.0.0, corrected to the DFT points so far, 3 runs (81 atoms): 126 to 293 s each on 8 vCPUs (AMD EPYC, Intel Xeon).", "RPBE points that settle a minimum, and its search for lower states, in the DFT code, 5 runs (81 atoms): 310 to 697 s each on 16 vCPUs (AMD EPYC, Intel Xeon).", "RPBE points that settle a saddle, and its search for lower states, in the DFT code, 4 runs (81 atoms): 352 to 838 s each on 16 vCPUs (AMD EPYC, Intel Xeon).", "RPBE single point of a clean slab, with the search for lower states, in the DFT code (80 atoms): 314 s on 16 vCPUs (AMD EPYC).", "RPBE states of a free atom in the DFT code (1 atoms): 10 s on 8 vCPUs (AMD EPYC).", "RPBE single points for the adatom's vibrations in the DFT code, 6 runs (81 atoms): 354 to 753 s each on 16 vCPUs (AMD EPYC, Intel Xeon).", "r²SCAN+rVV10 single point of a clean slab, with the search for lower states, in the DFT code (80 atoms): 855 s on 16 vCPUs (Intel Xeon).", "r²SCAN+rVV10 states of a free atom in the DFT code (1 atoms): 31 s on 8 vCPUs (AMD EPYC).", "r²SCAN+rVV10 points that settle a minimum, and its search for lower states, in the DFT code, 3 runs (81 atoms): 759 to 2,046 s each on 16 vCPUs (Intel Xeon).", "r²SCAN+rVV10 points that settle a saddle, and its search for lower states, in the DFT code, 4 runs (81 atoms): 987 to 1,502 s each on 16 vCPUs (AMD EPYC, Intel Xeon)."]}